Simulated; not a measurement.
{"formula": "La2InRhO6", "space_group": "P2_1/c", "property": "relaxed structure and formation energy", "method": {"name": "r²SCAN", "program": "dft", "known_error": "On oxides and halides in our tests, it missed measured formation enthalpies by 0.07 eV per atom and volumes by 1% on average. Its competing phases and elements may have used any of our builds. Put on one zero, their energies agreed within 0.13 meV per atom in nine of ten, but about one magnetic run in fifty ended in another state."}, "notes": ["A learned potential took the relaxation's first steps, and DFT finished it. No distortion of lower symmetry was looked for, except any that an order of spins or orbitals brings, so the crystal may be unstable against one.", "The hull is built from a list of measured and predicted phases of these elements, in the same method. Most of those were relaxed by a learned potential and then loosely by DFT, which in a few left the potential's cell as it was.", "In our tests the cohesive energies of 22 transition metals missed by 0.4 eV per atom on average, and a compound carries its elements' errors in proportion.", "A label such as O1 counts that element's sites, in the structure's order.", "Our list of phases has no other structure of this formula, so none was compared.", "The gap of an oxide of Zn, Cd, In or tetravalent Sn in r²SCAN is often half the real one."], "structure": {"cell": {"a": 5.643, "b": 5.835, "c": 9.778, "beta": 124.56}, "sites": [["La", "4e", 0.2655, 0.0552, 0.7503], ["In", "2a", 0, 0, 0], ["Rh", "2d", 0.5, 0, 0.5], ["O", "4e", 0.1543, 0.0326, 0.2562], ["O", "4e", 0.257, 0.698, 0.0524], ["O", "4e", 0.3612, 0.2071, 0.0543]], "relaxed_in": "r²SCAN", "before_relaxation": {"source": "a calculated one from the Alexandria database", "space_group": "P2_1/c", "cell": {"a": 5.668, "b": 5.929, "c": 9.822, "beta": 124.31}, "sites": [["La", "4e", 0.2684, 0.0609, 0.75], ["In", "2a", 0, 0, 0], ["Rh", "2d", 0.5, 0, 0.5], ["O", "4e", 0.1467, 0.039, 0.2568], ["O", "4e", 0.2566, 0.6957, 0.0558], ["O", "4e", 0.3695, 0.2046, 0.0582]]}}, "values": {"formation_energy_eV_per_atom": -2.581, "energy_above_hull_meV_per_atom": 13, "cohesive_energy_eV_per_atom": 5.86, "band_gap_eV": 1.71, "gap_is_direct": true, "least_direct_gap_eV": 1.71, "density_g_per_cm3": 7.41, "volume_Å3_per_atom": 13.26, "magnetic_order": "none", "dimensions_of_bonding": 3, "is_polar": false, "nearest_neighbours_Å": {"Rh–O": 2.06, "In–O": 2.14, "La–O": 2.39}, "neighbours": {"La": "8 O at 2.39 to 2.87 Å [1 more O at 3.35 Å]", "In": "6 O (2 at 2.14, 2 at 2.15 and 2 at 2.16 Å) [InO₆ octahedron]", "Rh": "6 O (2 at 2.06 and 4 at 2.07 Å) [RhO₆ octahedron]", "O1": "1 Rh at 2.06 Å, 1 In at 2.14 Å and 2 La at 2.39 and 2.49 Å", "O2": "1 Rh at 2.07 Å, 1 In at 2.15 Å (Rh–O–In 148°) and 3 La (1 at 2.41, 1 at 2.68 and 1 at 2.87 Å)", "O3": "1 Rh at 2.07 Å, 1 In at 2.16 Å (Rh–O–In 147°) and 3 La (1 at 2.42, 1 at 2.66 and 1 at 2.84 Å)"}, "shortest_distances_of_other_pairs_Å": {"La–Rh": 3.28, "La–In": 3.29, "La–La": 3.94}, "lowest_mixture_of_other_formulas": [{"formula": "LaInO3", "space_group": "Pnma", "share_of_atoms": 0.5, "formation_energy_eV_per_atom": -2.798, "structure_is_from": "the Materials Project"}, {"formula": "LaRhO3", "space_group": "Pnma", "share_of_atoms": 0.5, "formation_energy_eV_per_atom": -2.389, "structure_is_from": "the Materials Project"}], "energy_above_that_mixture_meV_per_atom": 13}, "notes_on_the_results": {"notes": ["Through its 8 O, La shares faces with 1 In and 1 Rh, edges with 4 La, 2 In and 2 Rh, and corners with 6 La, 1 In and 1 Rh. Through its 6 O, In shares faces with 2 La, edges with 4 La, and corners with 2 La and 6 Rh. Through its 6 O, Rh shares faces with 2 La, edges with 4 La, and corners with 2 La and 6 In.", "The formation energy is relative to double hcp La, tetragonal In, fcc Rh and O₂ molecules.", "No moments survive from a start with parallel spins.", "The band gap is direct, at the zone-boundary point k = (0.5, 0.5, −0.5). Here k is in the reciprocal axes of the conventional cell."]}, "run_times": {"relaxation_and_ground_state": ["The learned potential PET-MAD, first guess at the structure, which DFT may not use (20 atoms): 10 s on 4 vCPUs (AMD EPYC).", "r²SCAN single point (20 atoms, 36 k-points, spin-polarised): 25 s on 4 vCPUs (AMD EPYC).", "r²SCAN single point (20 atoms, 150 k-points): 14 s on 16 vCPUs (AMD EPYC).", "r²SCAN relaxation (20 atoms, 36 k-points, 5 steps): 17 s on 16 vCPUs (AMD EPYC).", "r²SCAN single point with band energies (20 atoms, 36 k-points, bands at 97 k-points): 12 s on 16 vCPUs (AMD EPYC).", "r²SCAN single point with band energies, 2 runs (20 atoms, 36 k-points): 11 s (bands at 10 k-points) and 18 s (bands at 22 k-points) on 4 vCPUs (AMD EPYC).", "Together these used 16 vCPU-minutes."]}}